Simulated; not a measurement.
{"formula": "MgSe", "space_group": "P6_3mc", "property": "Seebeck coefficient against doping and temperature", "of": {"carriers": "holes"}, "method": {"name": "Boltzmann equation at a constant relaxation time, on r²SCAN's bands with spin–orbit coupling and without rVV10", "program": "The DFT code and BoltzTraP2 26.3.1", "known_error": "In our only tests with gaps over 1 eV in r²SCAN, on three oxides and TiCoSb, whose gaps reach 2.2 eV, it fell short of all 14 measured coefficients, typically by a third."}, "notes": ["BoltzTraP2 interpolated the bands from 74 k-points that symmetry leaves distinct, and misses further points near the edges by about 1 meV.", "Each mass is that of one parabolic band with as many holes and the same conductivity or Seebeck coefficient.", "The values without an axis are for grains of all orientations side by side.", "While one sign of carrier conducts, the coefficient depends on how the relaxation time changes with energy, and not on its length. The second set of values has scattering in proportion to the density of states, which in doped crystals missed measurements by more, nearly always falling short, and sometimes had the wrong sign.", "Doping only moves the Fermi level in the static crystal's bands, which is crude at 10²¹ per cm³. Phonon drag and polarons are left out, and whether the crystal can be so doped or so heated isn't calculated.", "The remaining notes are on the crystal's structure and ground state.", "A real form can lie above another if it is made at high pressure or temperature. DFT can also misrank two forms, as r²SCAN puts rutile above anatase, and hcp Co above bcc.", "The gap in r²SCAN+rVV10 is typically 20 to 30% too narrow, by our tests."], "caution": "Some of these results are doubtful; see the notes after them.", "values": {"net_doping_per_cm3": [1e+18, 1e+19, 1e+20, 1e+21], "seebeck_coefficient_microvolt_per_K": {"300 K": [562, 367, 192, 67], "600 K": [680, 482, 290, 128], "900 K": [749, 551, 356, 181]}, "seebeck_coefficient_with_scattering_by_density_of_states_microvolt_per_K": {"300 K": [466, 273, 117, 34], "600 K": [594, 397, 211, 69], "900 K": [662, 464, 271, 104]}, "seebeck_coefficient_by_axis_microvolt_per_K": {"a": {"300 K": [598, 402, 218, 70], "600 K": [699, 501, 306, 133], "900 K": [762, 564, 368, 188]}, "c": {"300 K": [536, 340, 169, 62], "600 K": [659, 461, 271, 121], "900 K": [733, 535, 341, 172]}}, "conductivity_over_relaxation_time_1e18_per_ohm_m_s": {"300 K": [0.019, 0.19, 1.8, 15], "600 K": [0.016, 0.16, 1.6, 14], "900 K": [0.015, 0.15, 1.5, 14]}, "conductivity_over_relaxation_time_by_axis_1e18_per_ohm_m_s": {"a": {"300 K": [0.012, 0.12, 1.3, 13], "600 K": [0.013, 0.13, 1.3, 13], "900 K": [0.012, 0.12, 1.2, 12]}, "c": {"300 K": [0.034, 0.33, 2.8, 19], "600 K": [0.023, 0.23, 2.2, 18], "900 K": [0.019, 0.19, 1.9, 17]}}, "fermi_level_below_the_valence_band_top_eV": {"300 K": [-0.1, -0.04, 0.03, 0.17], "600 K": [-0.27, -0.15, -0.02, 0.15], "900 K": [-0.46, -0.29, -0.1, 0.12]}, "conductivity_mass_in_electron_masses": {"300 K": [1.5, 1.5, 1.6, 1.9], "600 K": [1.7, 1.7, 1.8, 2.0], "900 K": [1.9, 1.9, 1.9, 2.1]}, "seebeck_mass_in_electron_masses": {"300 K": [1.7, 1.7, 1.9, 2.3], "600 K": [2.1, 2.1, 2.2, 2.4], "900 K": [2.4, 2.4, 2.5, 2.7]}, "highest_power_factor_over_relaxation_time_1e10_W_per_m_K2_s": {"300 K": 7.8, "600 K": 23, "900 K": 44}, "doping_at_that_power_factor_per_cm3": {"300 K": 3e+20, "600 K": 1e+21, "900 K": 1e+21}, "seebeck_coefficient_at_that_power_factor_microvolt_per_K": {"300 K": 118, "600 K": 128, "900 K": 181}, "gap_of_these_bands_eV": 3.3}, "structure": {"cell": {"a": 4.208, "c": 6.791}, "sites": [["Mg", "2b", "1/3", "2/3", 0], ["Se", "2b", "1/3", "2/3", 0.3787]], "relaxed_in": "r²SCAN+rVV10", "starting_structure": "a calculated one from the Materials Project"}, "ground_state": {"method": "r²SCAN+rVV10", "program": "dft", "energy_above_hull_meV_per_atom": 19, "magnetic_order": "none"}, "notes_on_the_results": {"notes": ["The bands have a gap of 3.30 eV, against a gap of 3.40 eV without spin–orbit coupling.", "Within 0.3 eV of their top, the valence bands have maxima at Γ (one valley), at Γ (one valley, 0.05 eV lower) and at A (one valley, with one spin, 0.29 eV lower). Valleys with a barrier of under 15 meV between them count as one. Where the coupling parts the spins, a valley that is named for a point may lie beside it.", "The highest power factor is sought among the dopings of 10¹⁷ to 10²¹ per cm³ that give the coefficient the carriers' own sign, and leave the Fermi level within 0.5 eV of the gap. At 600 and 900 K it is still rising at one of those limits.", "The remaining notes are on the crystal's structure and ground state.", "The crystal lies 19 meV per atom above another structure of this formula, a measured one (COD 9008673) in space group Fm-3m."]}, "run_times": {"this_property": ["r²SCAN single point, 2 runs (4 atoms): 3 s (144 k-points) and 4 s (486 k-points) on 4 vCPUs (AMD EPYC).", "r²SCAN single point with band energies, 2 runs (4 atoms, 144 k-points): 2 s (bands at 3 k-points) and 5 s (bands at 64 k-points) on 4 vCPUs (AMD EPYC).", "r²SCAN+SOC single point with band energies, 3 runs (4 atoms, 144 k-points): from 16 s (bands at 37 k-points) to 20 s (bands at 13 k-points) on 4 vCPUs, summing to 54 s.", "BoltzTraP2, band interpolation and Boltzmann transport (4 atoms, 12 bands, 74 irreducible k-points): 8 s on 4 vCPUs (AMD EPYC).", "BoltzTraP2, band interpolation and search for valleys (4 atoms, 12 bands, 74 irreducible k-points): 4 s on 4 vCPUs (AMD EPYC).", "Together these used 5.3 vCPU-minutes."]}}